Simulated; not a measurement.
{"series": "Core levels of the products of the adsorption of CF2 on the metals, nitrides and oxides that meet in selective deposition", "what_changes": "the surface", "about": "These values are gathered from the members' own records, and the series may have further members that aren't given here. A pair of members is compared in the methods that have both. The methods disagree on it if two put it in opposite orders, each by more than any stated margin, and it's otherwise too close to tell if one is within that margin. Signs are counted likewise. A percentage is null where the mean size is within the margin. Agreement between methods doesn't show that they're right.", "quantities": [{"quantity": "F 1s binding energy from the Fermi level, in eV", "methods_and_checks": ["Plane-wave PAW DFT in VASP 6.6.1, as the difference of total energies with and without a core hole, corrected on a surface for the hole's periodic images. Each functional takes the same structure, which r²SCAN+rVV10 in our DFT code relaxed, mostly from a learned potential's proposal. Each element's binding energies are tied to one measured line, so the functionals' agreement on their size shows little, and it's their changes between members that test them. The runs have a frozen core, and on our test molecules r²SCAN's 2p shifts of Al, Si, P and S were on average 6 to 7% larger than all-electron PySCF's, by up to 0.6 eV, and some metals' were off by as large a share or more. A small shift whose initial- and final-state parts nearly cancel can be off by a larger one. A member with unlike atoms of an element gives the sort that its note names. Unless the quantity names an element, that atom can be of another element from one member to the next, as the one that binds comes first. Outside metals each face has its own zero, its vacuum level, so a change of binding energy between faces includes that of their potentials, and spectra wouldn't show it as it stands. Members can differ in their site and coverage, and their own records have the known errors."], "members": [{"member": "bare Co(0001)", "note": "1s of F, bonded to 3 Co of the surface; its sort is unchecked against measurements", "r²SCAN": 683.8, "RPBE": 683.75, "PBEsol": 683.84}, {"member": "Ru(0001), with a quarter layer of O in hcp hollows (2×2)", "note": "1s of F, bonded to 2 Ru of the surface; its sort is unchecked against measurements", "r²SCAN": 682.81, "RPBE": 682.85, "PBEsol": 682.98}, {"member": "bare Mo(110)", "note": "1s of F, bonded to 3 Mo of the surface; its sort is unchecked against measurements", "r²SCAN": 684.64, "RPBE": 684.6, "PBEsol": 684.72}, {"member": "bare W(110)", "note": "1s of F, bonded to 3 W of the surface; its sort is unchecked against measurements", "r²SCAN": 684.87, "RPBE": 684.84, "PBEsol": 684.96}, {"member": "TiN(111), with a full layer of O in the places of the next N, and H on one O in three", "note": "1s of F in CHF2, bonded to C; its own record has a doubt; its sort is unchecked against measurements. With a hole in every cell the work function is under 2 eV, so the species probably draws too many electrons.", "r²SCAN": 688.01, "RPBE": 687.83, "PBEsol": 687.87}], "agreement": {"margin": 0.1, "all methods": {"on_each_member's_sign": {"agree": 5, "disagree": 0}, "on_each_pair's_order": {"agree": 10, "disagree": 0}}, "RPBE against r²SCAN": {"on_each_member's_sign": {"agree": 5, "disagree": 0}, "on_each_pair's_order": {"agree": 10, "disagree": 0}, "mean_difference": -0.052, "mean_absolute_difference_as_percent_of_the_mean_size": 0.0, "mean_absolute_difference_in_changes_between_members_as_percent_of_their_mean_size": 4.0}, "PBEsol against r²SCAN": {"on_each_member's_sign": {"agree": 5, "disagree": 0}, "on_each_pair's_order": {"agree": 10, "disagree": 0}, "mean_difference": 0.048, "mean_absolute_difference_as_percent_of_the_mean_size": 0.0, "mean_absolute_difference_in_changes_between_members_as_percent_of_their_mean_size": 5.8}}}, {"quantity": "shift from free CF2's F bonded to C, in eV", "methods_and_checks": ["Plane-wave PAW DFT in VASP 6.6.1, as the difference of total energies with and without a core hole, corrected on a surface for the hole's periodic images. Each functional takes the same structure, which r²SCAN+rVV10 in our DFT code relaxed, mostly from a learned potential's proposal. Each element's binding energies are tied to one measured line, so the functionals' agreement on their size shows little, and it's their changes between members that test them. The runs have a frozen core, and on our test molecules r²SCAN's 2p shifts of Al, Si, P and S were on average 6 to 7% larger than all-electron PySCF's, by up to 0.6 eV, and some metals' were off by as large a share or more. A small shift whose initial- and final-state parts nearly cancel can be off by a larger one. A member with unlike atoms of an element gives the sort that its note names. Unless the quantity names an element, that atom can be of another element from one member to the next, as the one that binds comes first. Outside metals each face has its own zero, its vacuum level, so a change of binding energy between faces includes that of their potentials, and spectra wouldn't show it as it stands. Members can differ in their site and coverage, and their own records have the known errors."], "members": [{"member": "bare Co(0001)", "note": "1s of F, bonded to 3 Co of the surface; counted from free CF2's F bonded to C; its sort is unchecked against measurements", "r²SCAN": -6.67, "RPBE": -6.82, "PBEsol": -6.59}, {"member": "Ru(0001), with a quarter layer of O in hcp hollows (2×2)", "note": "1s of F, bonded to 2 Ru of the surface; counted from free CF2's F bonded to C; its sort is unchecked against measurements", "r²SCAN": -7.47, "RPBE": -7.47, "PBEsol": -7.25}, {"member": "bare Mo(110)", "note": "1s of F, bonded to 3 Mo of the surface; counted from free CF2's F bonded to C; its sort is unchecked against measurements", "r²SCAN": -6.21, "RPBE": -6.31, "PBEsol": -6.06}, {"member": "bare W(110)", "note": "1s of F, bonded to 3 W of the surface; counted from free CF2's F bonded to C; its sort is unchecked against measurements", "r²SCAN": -5.7, "RPBE": -5.82, "PBEsol": -5.66}, {"member": "TiN(111), with a full layer of O in the places of the next N, and H on one O in three", "note": "1s of F in CHF2, bonded to C; counted from free CF2's F bonded to C; its own record has a doubt; its sort is unchecked against measurements. With a hole in every cell the work function is under 2 eV, so the species probably draws too many electrons.", "r²SCAN": -4.0, "RPBE": -4.16, "PBEsol": -4.1}, {"member": "Si(100)-(2×1), with one H on each dimer atom", "note": "1s of F in CHF2, bonded to C; counted from free CF2's F bonded to C", "r²SCAN": -4.22, "HSE06": -4.23, "PBEsol": -4.27}, {"member": "hydroxylated monoclinic HfO₂(-111), with 2.3 terminal OH and 2.3 bridging OH per nm²", "note": "1s of F, bonded to Hf of the surface; counted from free CF2's F bonded to C; its sort is unchecked against measurements", "r²SCAN": -6.17, "HSE06": -6.21, "PBEsol": -6.19}, {"member": "amorphous SiO₂ with 4.1 OH per nm²", "note": "1s of F in CF2, bonded to C; counted from free CF2's F bonded to C; its sort is unchecked against measurements", "r²SCAN": -3.18, "HSE06": -3.14, "PBEsol": -3.23}, {"member": "α-cristobalite SiO₂(101) with 4.9 single silanols per nm²", "note": "1s of F in CF2, bonded to C; counted from free CF2's F bonded to C; its sort is unchecked against measurements", "r²SCAN": -3.04, "HSE06": -3.0, "PBEsol": -3.09}, {"member": "amorphous SiO₂ with 4.1 Si–CH₃ per nm²", "note": "1s of F in CHF2, bonded to C; counted from free CF2's F bonded to C; its sort is unchecked against measurements", "r²SCAN": -3.61, "HSE06": -3.59, "PBEsol": -3.67}, {"member": "α-cristobalite SiO₂(101) with 2.4 OSiMe₃ and 2.4 OH per nm²", "note": "1s of F in CHF2, bonded to C; counted from free CF2's F bonded to C; its sort is unchecked against measurements", "r²SCAN": -3.33, "HSE06": -3.31, "PBEsol": -3.39}], "agreement": {"margin": 0.1, "all methods": {"on_each_member's_sign": {"agree": 11, "disagree": 0}, "on_each_pair's_order": {"agree": 54, "disagree": 0, "too_close_to_tell": 1}}, "PBEsol against r²SCAN": {"on_each_member's_sign": {"agree": 11, "disagree": 0}, "on_each_pair's_order": {"agree": 54, "disagree": 0, "too_close_to_tell": 1}, "mean_difference": 0.00909, "mean_absolute_difference_as_percent_of_the_mean_size": 1.6, "mean_absolute_difference_in_changes_between_members_as_percent_of_their_mean_size": 6.0}, "HSE06 against r²SCAN": {"on_each_member's_sign": {"agree": 6, "disagree": 0}, "on_each_pair's_order": {"agree": 15, "disagree": 0}, "mean_difference": 0.0117, "mean_absolute_difference_as_percent_of_the_mean_size": 0.7, "mean_absolute_difference_in_changes_between_members_as_percent_of_their_mean_size": 2.9}, "RPBE against r²SCAN": {"on_each_member's_sign": {"agree": 5, "disagree": 0}, "on_each_pair's_order": {"agree": 10, "disagree": 0}, "mean_difference": -0.106, "mean_absolute_difference_as_percent_of_the_mean_size": 1.8, "mean_absolute_difference_in_changes_between_members_as_percent_of_their_mean_size": 4.7}}}, {"quantity": "C 1s binding energy from the Fermi level, in eV", "methods_and_checks": ["Plane-wave PAW DFT in VASP 6.6.1, as the difference of total energies with and without a core hole, corrected on a surface for the hole's periodic images. Each functional takes the same structure, which r²SCAN+rVV10 in our DFT code relaxed, mostly from a learned potential's proposal. Each element's binding energies are tied to one measured line, so the functionals' agreement on their size shows little, and it's their changes between members that test them. The runs have a frozen core, and on our test molecules r²SCAN's 2p shifts of Al, Si, P and S were on average 6 to 7% larger than all-electron PySCF's, by up to 0.6 eV, and some metals' were off by as large a share or more. A small shift whose initial- and final-state parts nearly cancel can be off by a larger one. A member with unlike atoms of an element gives the sort that its note names. Unless the quantity names an element, that atom can be of another element from one member to the next, as the one that binds comes first. Outside metals each face has its own zero, its vacuum level, so a change of binding energy between faces includes that of their potentials, and spectra wouldn't show it as it stands. Members can differ in their site and coverage, and their own records have the known errors."], "members": [{"member": "bare Co(0001)", "note": "1s of C in CF, bonded to F, and to 3 Co of the surface; its sort is unchecked against measurements", "r²SCAN": 284.78, "RPBE": 284.93, "PBEsol": 285.15}, {"member": "Ru(0001), with a quarter layer of O in hcp hollows (2×2)", "note": "1s of C in CF, bonded to F, and to 3 Ru of the surface; its sort is unchecked against measurements", "r²SCAN": 284.97, "RPBE": 285.01, "PBEsol": 285.22}, {"member": "bare Mo(110)", "note": "1s of C in CF, bonded to F, and to 4 Mo of the surface; its sort is unchecked against measurements", "r²SCAN": 284.34, "RPBE": 284.41, "PBEsol": 284.64}, {"member": "bare W(110)", "note": "1s of C in CF, bonded to F, and to 4 W of the surface; its sort is unchecked against measurements", "r²SCAN": 284.52, "RPBE": 284.59, "PBEsol": 284.82}, {"member": "TiN(111), with a full layer of O in the places of the next N, and H on one O in three", "note": "1s of C in CHF2, bonded to H and 2 F, and to O of the surface; its sort is unchecked against measurements", "r²SCAN": 291.52, "RPBE": 291.15, "PBEsol": 291.16}], "agreement": {"margin": 0.1, "all methods": {"on_each_member's_sign": {"agree": 5, "disagree": 0}, "on_each_pair's_order": {"agree": 9, "disagree": 0, "too_close_to_tell": 1}}, "RPBE against r²SCAN": {"on_each_member's_sign": {"agree": 5, "disagree": 0}, "on_each_pair's_order": {"agree": 9, "disagree": 0, "too_close_to_tell": 1}, "mean_difference": -0.008, "mean_absolute_difference_as_percent_of_the_mean_size": 0.0, "mean_absolute_difference_in_changes_between_members_as_percent_of_their_mean_size": 7.2}, "PBEsol against r²SCAN": {"on_each_member's_sign": {"agree": 5, "disagree": 0}, "on_each_pair's_order": {"agree": 9, "disagree": 0, "too_close_to_tell": 1}, "mean_difference": 0.172, "mean_absolute_difference_as_percent_of_the_mean_size": 0.1, "mean_absolute_difference_in_changes_between_members_as_percent_of_their_mean_size": 10.2}}}, {"quantity": "shift from free CF2's C bonded to 2 F, in eV", "methods_and_checks": ["Plane-wave PAW DFT in VASP 6.6.1, as the difference of total energies with and without a core hole, corrected on a surface for the hole's periodic images. Each functional takes the same structure, which r²SCAN+rVV10 in our DFT code relaxed, mostly from a learned potential's proposal. Each element's binding energies are tied to one measured line, so the functionals' agreement on their size shows little, and it's their changes between members that test them. The runs have a frozen core, and on our test molecules r²SCAN's 2p shifts of Al, Si, P and S were on average 6 to 7% larger than all-electron PySCF's, by up to 0.6 eV, and some metals' were off by as large a share or more. A small shift whose initial- and final-state parts nearly cancel can be off by a larger one. A member with unlike atoms of an element gives the sort that its note names. Unless the quantity names an element, that atom can be of another element from one member to the next, as the one that binds comes first. Outside metals each face has its own zero, its vacuum level, so a change of binding energy between faces includes that of their potentials, and spectra wouldn't show it as it stands. Members can differ in their site and coverage, and their own records have the known errors."], "members": [{"member": "bare Co(0001)", "note": "1s of C in CF, bonded to F, and to 3 Co of the surface; counted from free CF2's C bonded to 2 F; its sort is unchecked against measurements", "r²SCAN": -8.41, "RPBE": -8.16, "PBEsol": -7.86}, {"member": "Ru(0001), with a quarter layer of O in hcp hollows (2×2)", "note": "1s of C in CF, bonded to F, and to 3 Ru of the surface; counted from free CF2's C bonded to 2 F; its sort is unchecked against measurements", "r²SCAN": -8.02, "RPBE": -7.84, "PBEsol": -7.59}, {"member": "bare Mo(110)", "note": "1s of C in CF, bonded to F, and to 4 Mo of the surface; counted from free CF2's C bonded to 2 F; its sort is unchecked against measurements", "r²SCAN": -9.23, "RPBE": -9.01, "PBEsol": -8.73}, {"member": "bare W(110)", "note": "1s of C in CF, bonded to F, and to 4 W of the surface; counted from free CF2's C bonded to 2 F; its sort is unchecked against measurements", "r²SCAN": -8.76, "RPBE": -8.6, "PBEsol": -8.38}, {"member": "TiN(111), with a full layer of O in the places of the next N, and H on one O in three", "note": "1s of C in CHF2, bonded to H and 2 F, and to O of the surface; counted from free CF2's C bonded to 2 F; its sort is unchecked against measurements", "r²SCAN": -3.2, "RPBE": -3.37, "PBEsol": -3.4}, {"member": "Si(100)-(2×1), with one H on each dimer atom", "note": "1s of C in CHF2, bonded to H and 2 F, and to Si of the surface; counted from free CF2's C bonded to 2 F", "r²SCAN": -5.15, "HSE06": -5.4, "PBEsol": -5.16}, {"member": "amorphous SiO₂ with 4.1 OH per nm²", "note": "1s of C in CF2, bonded to 2 F, and to O and Si of the surface; counted from free CF2's C bonded to 2 F; its sort is unchecked against measurements", "r²SCAN": -2.08, "HSE06": -2.22, "PBEsol": -2.11}, {"member": "α-cristobalite SiO₂(101) with 4.9 single silanols per nm²", "note": "1s of C in CF2, bonded to 2 F, and to O and Si of the surface; counted from free CF2's C bonded to 2 F; its sort is unchecked against measurements", "r²SCAN": -2.2, "HSE06": -2.34, "PBEsol": -2.21}, {"member": "amorphous SiO₂ with 4.1 Si–CH₃ per nm²", "note": "1s of C in CHF2, bonded to H and 2 F, and to C of the surface; counted from free CF2's C bonded to 2 F; its sort is unchecked against measurements", "r²SCAN": -3.61, "HSE06": -3.84, "PBEsol": -3.68}, {"member": "α-cristobalite SiO₂(101) with 2.4 OSiMe₃ and 2.4 OH per nm²", "note": "1s of C in CHF2, bonded to H and 2 F, and to C of the surface; counted from free CF2's C bonded to 2 F; its sort is unchecked against measurements", "r²SCAN": -3.29, "HSE06": -3.51, "PBEsol": -3.37}], "agreement": {"margin": 0.1, "all methods": {"on_each_member's_sign": {"agree": 10, "disagree": 0}, "on_each_pair's_order": {"agree": 43, "disagree": 0, "too_close_to_tell": 2}}, "PBEsol against r²SCAN": {"on_each_member's_sign": {"agree": 10, "disagree": 0}, "on_each_pair's_order": {"agree": 43, "disagree": 0, "too_close_to_tell": 2}, "mean_difference": 0.146, "mean_absolute_difference_as_percent_of_the_mean_size": 4.2, "mean_absolute_difference_in_changes_between_members_as_percent_of_their_mean_size": 9.6}, "RPBE against r²SCAN": {"on_each_member's_sign": {"agree": 5, "disagree": 0}, "on_each_pair's_order": {"agree": 10, "disagree": 0}, "mean_difference": 0.128, "mean_absolute_difference_as_percent_of_the_mean_size": 2.6, "mean_absolute_difference_in_changes_between_members_as_percent_of_their_mean_size": 7.0}, "HSE06 against r²SCAN": {"on_each_member's_sign": {"agree": 5, "disagree": 0}, "on_each_pair's_order": {"agree": 10, "disagree": 0}, "mean_difference": -0.196, "mean_absolute_difference_as_percent_of_the_mean_size": 6.0, "mean_absolute_difference_in_changes_between_members_as_percent_of_their_mean_size": 4.1}}}, {"quantity": "shift from the substrate's own line, of a surface atom that the species has changed, in eV", "methods_and_checks": ["Plane-wave PAW DFT in VASP 6.6.1, as the difference of total energies with and without a core hole, corrected on a surface for the hole's periodic images. Each functional takes the same structure, which r²SCAN+rVV10 in our DFT code relaxed, mostly from a learned potential's proposal. Each element's binding energies are tied to one measured line, so the functionals' agreement on their size shows little, and it's their changes between members that test them. The runs have a frozen core, and on our test molecules r²SCAN's 2p shifts of Al, Si, P and S were on average 6 to 7% larger than all-electron PySCF's, by up to 0.6 eV, and some metals' were off by as large a share or more. A small shift whose initial- and final-state parts nearly cancel can be off by a larger one. A member with unlike atoms of an element gives the sort that its note names. Unless the quantity names an element, that atom can be of another element from one member to the next, as the one that binds comes first. Outside metals each face has its own zero, its vacuum level, so a change of binding energy between faces includes that of their potentials, and spectra wouldn't show it as it stands. Members can differ in their site and coverage, and their own records have the known errors."], "members": [{"member": "bare Co(0001)", "note": "2p3/2 of surface Co bonded to 9 Co, and to C of the species; its own record has a doubt; its sort is unchecked against measurements", "r²SCAN": 0.01, "RPBE": -0.03, "PBEsol": -0.05}, {"member": "Ru(0001), with a quarter layer of O in hcp hollows (2×2)", "note": "3d5/2 of surface Ru bonded to 9 Ru, and to C of the species; its sort is unchecked against measurements", "r²SCAN": -0.38, "RPBE": -0.36, "PBEsol": -0.36}, {"member": "bare Mo(110)", "note": "3d5/2 of surface Mo bonded to 10 Mo, and to C of the species; its sort is unchecked against measurements", "r²SCAN": -0.15, "RPBE": -0.18, "PBEsol": -0.19}, {"member": "bare W(110)", "note": "4f7/2 of surface W bonded to 10 W, and to C of the species; its sort is unchecked against measurements", "r²SCAN": -0.21, "RPBE": -0.21, "PBEsol": -0.21}, {"member": "Si(100)-(2×1), with one H on each dimer atom", "note": "2p3/2 of surface Si bonded to 3 Si, and to C of the species", "r²SCAN": 0.35, "HSE06": 0.36, "PBEsol": 0.3}, {"member": "hydroxylated monoclinic HfO₂(-111), with 2.3 terminal OH and 2.3 bridging OH per nm²", "note": "4f7/2 of surface Hf bonded to 6 O, and to F of the species; its sort is unchecked against measurements", "r²SCAN": 0.21, "HSE06": 0.23, "PBEsol": 0.21}, {"member": "amorphous SiO₂ with 4.1 OH per nm²", "note": "2p3/2 of surface Si bonded to 3 O, and to C of the species; its sort is unchecked against measurements", "r²SCAN": -0.55, "HSE06": -0.5, "PBEsol": -0.49}, {"member": "α-cristobalite SiO₂(101) with 4.9 single silanols per nm²", "note": "2p3/2 of surface Si bonded to 3 O, and to C of the species; its sort is unchecked against measurements", "r²SCAN": -0.33, "HSE06": -0.29, "PBEsol": -0.3}], "agreement": {"margin": 0.1, "all methods": {"on_each_member's_sign": {"agree": 7, "disagree": 0, "too_close_to_tell": 1}, "on_each_pair's_order": {"agree": 24, "disagree": 0, "too_close_to_tell": 4}}, "PBEsol against r²SCAN": {"on_each_member's_sign": {"agree": 7, "disagree": 0, "too_close_to_tell": 1}, "on_each_pair's_order": {"agree": 24, "disagree": 0, "too_close_to_tell": 4}, "mean_difference": -0.005, "mean_absolute_difference_as_percent_of_the_mean_size": 11.9, "mean_absolute_difference_in_changes_between_members_as_percent_of_their_mean_size": 13.7}, "RPBE against r²SCAN": {"on_each_member's_sign": {"agree": 3, "disagree": 0, "too_close_to_tell": 1}, "on_each_pair's_order": {"agree": 5, "disagree": 0, "too_close_to_tell": 1}, "mean_difference": -0.0125, "mean_absolute_difference_as_percent_of_the_mean_size": 12.0, "mean_absolute_difference_in_changes_between_members_as_percent_of_their_mean_size": 17.1}, "HSE06 against r²SCAN": {"on_each_member's_sign": {"agree": 4, "disagree": 0}, "on_each_pair's_order": {"agree": 6, "disagree": 0}, "mean_difference": 0.03, "mean_absolute_difference_as_percent_of_the_mean_size": 8.3, "mean_absolute_difference_in_changes_between_members_as_percent_of_their_mean_size": 4.3}}}, {"quantity": "C 1s binding energy from the clean face's vacuum level, in eV", "methods_and_checks": ["Plane-wave PAW DFT in VASP 6.6.1, as the difference of total energies with and without a core hole, corrected on a surface for the hole's periodic images. Each functional takes the same structure, which r²SCAN+rVV10 in our DFT code relaxed, mostly from a learned potential's proposal. Each element's binding energies are tied to one measured line, so the functionals' agreement on their size shows little, and it's their changes between members that test them. The runs have a frozen core, and on our test molecules r²SCAN's 2p shifts of Al, Si, P and S were on average 6 to 7% larger than all-electron PySCF's, by up to 0.6 eV, and some metals' were off by as large a share or more. A small shift whose initial- and final-state parts nearly cancel can be off by a larger one. A member with unlike atoms of an element gives the sort that its note names. Unless the quantity names an element, that atom can be of another element from one member to the next, as the one that binds comes first. Outside metals each face has its own zero, its vacuum level, so a change of binding energy between faces includes that of their potentials, and spectra wouldn't show it as it stands. Members can differ in their site and coverage, and their own records have the known errors."], "members": [{"member": "Si(100)-(2×1), with one H on each dimer atom", "note": "1s of C in CHF2, bonded to H and 2 F, and to Si of the surface", "r²SCAN": 293.04, "HSE06": 293.16, "PBEsol": 292.95}, {"member": "amorphous SiO₂ with 4.1 OH per nm²", "note": "1s of C in CF2, bonded to 2 F, and to O and Si of the surface; its sort is unchecked against measurements", "r²SCAN": 296.12, "HSE06": 296.35, "PBEsol": 296.0}, {"member": "α-cristobalite SiO₂(101) with 4.9 single silanols per nm²", "note": "1s of C in CF2, bonded to 2 F, and to O and Si of the surface; its sort is unchecked against measurements", "r²SCAN": 296.0, "HSE06": 296.23, "PBEsol": 295.9}, {"member": "amorphous SiO₂ with 4.1 Si–CH₃ per nm²", "note": "1s of C in CHF2, bonded to H and 2 F, and to C of the surface; its sort is unchecked against measurements", "r²SCAN": 294.59, "HSE06": 294.73, "PBEsol": 294.44}, {"member": "α-cristobalite SiO₂(101) with 2.4 OSiMe₃ and 2.4 OH per nm²", "note": "1s of C in CHF2, bonded to H and 2 F, and to C of the surface; its sort is unchecked against measurements", "r²SCAN": 294.91, "HSE06": 295.06, "PBEsol": 294.75}], "agreement": {"margin": 0.1, "all methods": {"on_each_member's_sign": {"agree": 5, "disagree": 0}, "on_each_pair's_order": {"agree": 9, "disagree": 0, "too_close_to_tell": 1}}, "HSE06 against r²SCAN": {"on_each_member's_sign": {"agree": 5, "disagree": 0}, "on_each_pair's_order": {"agree": 10, "disagree": 0}, "mean_difference": 0.174, "mean_absolute_difference_as_percent_of_the_mean_size": 0.1, "mean_absolute_difference_in_changes_between_members_as_percent_of_their_mean_size": 4.1}, "PBEsol against r²SCAN": {"on_each_member's_sign": {"agree": 5, "disagree": 0}, "on_each_pair's_order": {"agree": 9, "disagree": 0, "too_close_to_tell": 1}, "mean_difference": -0.124, "mean_absolute_difference_as_percent_of_the_mean_size": 0.0, "mean_absolute_difference_in_changes_between_members_as_percent_of_their_mean_size": 2.5}}}, {"quantity": "F 1s binding energy from the clean face's vacuum level, in eV", "methods_and_checks": ["Plane-wave PAW DFT in VASP 6.6.1, as the difference of total energies with and without a core hole, corrected on a surface for the hole's periodic images. Each functional takes the same structure, which r²SCAN+rVV10 in our DFT code relaxed, mostly from a learned potential's proposal. Each element's binding energies are tied to one measured line, so the functionals' agreement on their size shows little, and it's their changes between members that test them. The runs have a frozen core, and on our test molecules r²SCAN's 2p shifts of Al, Si, P and S were on average 6 to 7% larger than all-electron PySCF's, by up to 0.6 eV, and some metals' were off by as large a share or more. A small shift whose initial- and final-state parts nearly cancel can be off by a larger one. A member with unlike atoms of an element gives the sort that its note names. Unless the quantity names an element, that atom can be of another element from one member to the next, as the one that binds comes first. Outside metals each face has its own zero, its vacuum level, so a change of binding energy between faces includes that of their potentials, and spectra wouldn't show it as it stands. Members can differ in their site and coverage, and their own records have the known errors."], "members": [{"member": "Si(100)-(2×1), with one H on each dimer atom", "note": "1s of F in CHF2, bonded to C", "r²SCAN": 691.27, "HSE06": 691.23, "PBEsol": 691.26}, {"member": "hydroxylated monoclinic HfO₂(-111), with 2.3 terminal OH and 2.3 bridging OH per nm²", "note": "1s of F, bonded to Hf of the surface; its sort is unchecked against measurements", "r²SCAN": 689.32, "HSE06": 689.26, "PBEsol": 689.34}, {"member": "amorphous SiO₂ with 4.1 OH per nm²", "note": "1s of F in CF2, bonded to C; its sort is unchecked against measurements", "r²SCAN": 692.31, "HSE06": 692.32, "PBEsol": 692.3}, {"member": "α-cristobalite SiO₂(101) with 4.9 single silanols per nm²", "note": "1s of F in CF2, bonded to C; its sort is unchecked against measurements", "r²SCAN": 692.45, "HSE06": 692.46, "PBEsol": 692.44}, {"member": "amorphous SiO₂ with 4.1 Si–CH₃ per nm²", "note": "1s of F in CHF2, bonded to C; its sort is unchecked against measurements", "r²SCAN": 691.88, "HSE06": 691.88, "PBEsol": 691.86}, {"member": "α-cristobalite SiO₂(101) with 2.4 OSiMe₃ and 2.4 OH per nm²", "note": "1s of F in CHF2, bonded to C; its sort is unchecked against measurements", "r²SCAN": 692.16, "HSE06": 692.16, "PBEsol": 692.14}], "agreement": {"margin": 0.1, "all methods": {"on_each_member's_sign": {"agree": 6, "disagree": 0}, "on_each_pair's_order": {"agree": 15, "disagree": 0}}, "HSE06 against r²SCAN": {"on_each_member's_sign": {"agree": 6, "disagree": 0}, "on_each_pair's_order": {"agree": 15, "disagree": 0}, "mean_difference": -0.0133, "mean_absolute_difference_as_percent_of_the_mean_size": 0.0, "mean_absolute_difference_in_changes_between_members_as_percent_of_their_mean_size": 2.6}, "PBEsol against r²SCAN": {"on_each_member's_sign": {"agree": 6, "disagree": 0}, "on_each_pair's_order": {"agree": 15, "disagree": 0}, "mean_difference": -0.00833, "mean_absolute_difference_as_percent_of_the_mean_size": 0.0, "mean_absolute_difference_in_changes_between_members_as_percent_of_their_mean_size": 1.2}}}]}